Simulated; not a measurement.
{"formula": "Cu2MgSiSeS3", "space_group": "Cm", "property": "point defect", "of": {"defect": "Cu vacancy"}, "method": {"name": "r²SCAN supercell at one k-point, searched from several starting structures in PBEsol, corrected for its size, and set against HSE06's band edges", "program": "VASP 6.6.1, with our DFT code for the band edges and the permittivity, and pydefect 0.10.1 for the correction"}, "notes": ["Charges from +1 to −1 were calculated, in a supercell of 48 atoms whose images lie 10.1 Å apart. There, at one mean-value k-point, away from Γ, VASP relaxed six defect structures with PBEsol, and then, with r²SCAN, the best at each charge that the defect held. A relaxation stops, often at its first step in the second functional, once it is predicted to gain under 4 meV more in the first or 8 meV in the second, and that gain is counted. One that runs out of steps may have up to 50 meV left. The size correction (after Kumagai and Oba) uses a static permittivity of 8.4 to 8.6 by axis.", "The remaining notes are on the crystal's structure and ground state.", "r²SCAN puts Cu's and Ag's filled d levels too high, so such a compound's gap is typically 0.6 to 1.1 eV too narrow, and can close."], "caution": "Some of these results are doubtful; see the notes after them.", "structure": {"cell": {"a": 7.73, "b": 7.718, "c": 6.441, "beta": 126.28}, "sites": [["Cu", "4b", 0, 0.236, 0], ["Mg", "2a", 0.4921, 0, 0.4727], ["Si", "2a", 0.9837, 0, 0.4826], ["Se", "2a", 0.3494, 0, 0.746], ["S", "2a", 0.8867, 0, 0.7336], ["S", "4b", 0.3639, 0.2769, 0.234]], "relaxed_in": "r²SCAN", "starting_structure": "a calculated one from the Open Quantum Materials Database"}, "values": {"host_band_gap_eV": 2.69, "stable_charges": [0, -1], "transition_levels": [{"charges": "0/-1", "above_valence_band_eV": 0.17, "below_conduction_band_eV": 2.52, "kind": "shallow acceptor"}], "formation_energy_with_fermi_level_at_valence_band_top_eV": {"0": 1.27, "-1": 1.44}, "formation_energy_with_fermi_level_in_mid_gap_eV": 0.1, "growth_for_these_energies": {"favours_the_defect": "most", "chemical_potentials_from_elements_at_0_K_eV": {"Cu": 0.0}, "in_equilibrium_with": ["the phases into which the crystal would decompose, in its place", "elemental Cu"]}}, "ground_state": {"method": "r²SCAN", "program": "our DFT code", "energy_above_hull_meV_per_atom": 15, "magnetic_order": "none"}, "notes_on_the_results": {"notes": ["Aligned by the mean electrostatic potential, HSE06's valence-band top lies 0.72 eV below r²SCAN's, and its conduction-band bottom 0.07 eV above r²SCAN's, whose gap is 1.89 eV with the supercell's settings. Unless it is said below, a deep level stays put while those edges move, so its depth changes by that edge's shift.", "The level (0/−1) is shallow: no deeper state of its hole was found by a search that began in PBEsol, and a hydrogen-like model with a calculated band mass of 0.9 free-electron masses binds it by roughly 0.17 eV.", "At a charge of −1, its 3 nearest S (at first 2.29 Å away) move about 0.05 Å inwards, and its nearest Se (at first 2.44 Å away) moves about 0.15 Å inwards.", "These energies put the crystal 15 meV per atom above its competing phases of other formulas, which is within the functional's error, so it is taken as level with them, which narrows the chemical potentials' range or fixes them.", "With the Fermi level less than 1.25 eV below the conduction-band bottom its energy is below zero, so it would form until it had pushed the Fermi level back.", "HSE06 often makes so wide a gap too narrow, by a few tenths of an eV or, in the widest, by over 2 eV, so levels may lie further from one edge or both than is given, and one just inside the true gap may be missed. The edges' error also passes into the formation energies of charged states, and of those with a shallow or localised carrier."], "on_the_method": {"known_error": "This sort of defect wasn't checked systematically, but donors' levels deeper than 0.1 eV were 0.4 eV from measured ones on average, and anion vacancies' 0.6 eV; formation energies were 0.5 eV off for Schottky and Frenkel pairs, nearly all in halides, and a like calculation of neutral oxygen vacancies was 0.8 eV off."}}, "run_times": {"this_property": ["Our DFT code, r²SCAN single point (8 atoms, 60 k-points): 10 s on 4 vCPUs (AMD EPYC).", "Our DFT code, HSE06 single point with band energies (8 atoms, 60 k-points, bands at 3 k-points): 53 s on 16 vCPUs (AMD EPYC).", "Our DFT code, r²SCAN single point with band energies (8 atoms, 128 k-points, bands at 4 k-points): 16 s on 4 vCPUs (AMD EPYC).", "Our DFT code, r²SCAN DFPT Γ-point phonons, permittivity and Born charges with their ground state (8 atoms, 100 k-points, further k-points of its own for the field's response): 38 s on 16 vCPUs (AMD EPYC).", "pydefect, finite-size charge corrections, 5 runs: 2 s each on 4 vCPUs (AMD EPYC), summing to 10 s.", "Its runs, timed or not, include those on the perfect crystal, and any on an element, but not those behind its hull of competing phases."]}}